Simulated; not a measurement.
{"formula": "SrHBr", "space_group": "P4/nmm", "property": "refractive index and optical absorption", "method": {"name": "r²SCAN by independent particles, moved to HSE06's gap, without excitons, local fields, phonons or spin–orbit coupling", "program": "dft", "known_error": "In our tests on 54 crystals with direct gaps over 1.2 eV, it missed the refractive index measured below the gap by 3% on average, while Abbe numbers were about a quarter too high, and absorption near the edge was often only half the measured."}, "notes": ["The onsets rest on HSE06's gap, which is too narrow in such halides, and leave out excitons, which lower a real edge and so take back part of that error. In our tests on five, that gap lay from 1.5 eV under the measured edge of absorption to 0.3 above it.", "The remaining notes are on the crystal's structure and ground state.", "The gap in r²SCAN is typically 20 to 30% too narrow, by our tests."], "values": {"refractive_index_at_long_wavelengths": 1.89, "electronic_permittivity": 3.57, "refractive_index_at_589_nm": 1.93, "birefringence_at_long_wavelengths": 0.0, "birefringence_at_589_nm": 0.004, "abbe_number": 30, "onset_of_direct_absorption_at_1_per_μm_eV": 5.29, "onset_above_band_gap_eV": 0.43, "onset_of_direct_absorption_at_10_per_μm_eV": 5.91, "direct_absorption_at_589_nm_per_μm": 0, "efficiency_of_an_ideal_solar_cell_0.5_μm_thick_by_direct_absorption_percent": 0.0}, "structure": {"origin_choice": 2, "cell": {"a": 4.225, "c": 7.329}, "sites": [["Sr", "2c", 0.25, 0.25, 0.1866], ["H", "2a", 0.75, 0.25, 0], ["Br", "2c", 0.25, 0.25, 0.6531]], "relaxed_in": "r²SCAN", "starting_structure": "a calculated one from the Materials Project"}, "ground_state": {"method": "r²SCAN", "program": "dft", "energy_above_hull_meV_per_atom": 0, "magnetic_order": "none"}, "notes_on_the_results": {"notes": ["Every transition is moved up by 0.60 eV, which makes the least direct gap 4.86 eV, as in HSE06. That is also its band gap.", "The transition across r²SCAN's least direct gap, at Z, is forbidden or nearly so: its Kane energy 2|p|²/m is under 0.01 eV. The first transition at that point whose mean Kane energy is 1 eV or more lies 0.39 eV higher.", "Direct absorption that is under 1 per μm, but can still matter in a thick piece, begins at the least direct gap of 4.86 eV.", "Some polarisation reaches 1 per μm at 5.25 eV, and at 5.87 eV all of them do, a spread of 0.61 eV. By axis, it is first reached at 5.87 eV across c and 5.25 eV along c.", "Up to 12 eV, the mean ε₂, smoothed, has peaks of 6.8 at 6.5 eV and 5.5 at 7.6 eV."]}, "run_times": {"this_property": ["HSE06 single point with band energies (6 atoms, 75 k-points, bands at 3 k-points): 7 s on 16 vCPUs (Intel Xeon).", "r²SCAN single point with independent-particle optics, 2 runs (6 atoms, 128 k-points): 6 s (1 k-point for the optics, 24 empty bands) and 38 s (36 empty bands) on 4 vCPUs (Intel Xeon).", "Together these used 4.8 vCPU-minutes."]}}